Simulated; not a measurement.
{"formula": "Cs3Bi2Br9", "space_group": "P-3m1", "property": "band gap", "method": {"name": "HSE06, without phonons or spin–orbit coupling, but for the values that name the coupling", "program": "dft", "known_error": "In our tests on 56 compounds of Tl, Pb or Bi, HSE06 without spin–orbit coupling missed the measured gap by 0.5 eV on average, and was usually too wide."}, "notes": ["HSE06's band edges were sought on its k-mesh, at points where the ground state's bands lie at or near their edges, and where its own levels pointed to a narrower gap. So a place that symmetry doesn't fix is usually taken from those bands, and is only rough.", "The change that spin–orbit coupling makes to the gap is from HSE06 made self-consistent with it.", "In our tests on 16 gaps under 4 eV, HSE06 with the coupling was 0.2 eV narrower than measured on average, and it can be 1 eV narrower in an ionic crystal.", "Coordinates of k are in the reciprocal axes of the conventional cell."], "values": {"band_gap_eV": 3.13, "gap_type": "indirect, but nearly direct", "valence_top_at": "near k = (0.11, 0.11, 0)", "conduction_bottom_at": "Γ", "least_direct_gap_eV": 3.15, "least_direct_gap_at": "Γ", "band_gap_with_spin_orbit_eV": 2.24, "gap_type_with_spin_orbit": "indirect", "least_direct_gap_with_spin_orbit_eV": 2.4}, "measured": ["The measured optical gap is 2.58 eV, from a Tauc plot, at room temperature, by diffuse reflectance, on a powder, taken here to be of the form with space group P-3m1 (Krajewska et al., Chemical Science, 2021).", "Another published value of the optical gap is 2.84 eV, at the exciton peak, at room temperature, by spectroscopic ellipsometry, on a single crystal, taken here to be of the form with space group P-3m1 (Valastro et al., Advanced Optical Materials, 2024).", "A measured optical gap includes the effect of vibrations, which usually narrow it, by as much as 1 eV in the widest gaps. The exciton's binding lowers it too, and only some calculations include that. It can lie above a calculated one where the gap is indirect or forbidden, or where it is read from a Tauc plot, which depends on the kind of transition that is assumed.", "Measured: band gap 2.5 eV.", "Measured: optical gap 2.58 eV (layered vacancy-ordered triple perovskite, powder, 300 K, diffuse reflectance).", "Measured: optical gap 2.6 eV (trigonal layered perovskite derivative, powder, UV-vis diffuse reflectance).", "Measured: optical gap 2.62 eV (powder, absorption edge)."], "structure": {"cell": {"a": 7.896, "c": 9.798}, "sites": [["Cs", "1a", 0, 0, 0], ["Cs", "2d", "1/3", "2/3", 0.336], ["Bi", "2d", "1/3", "2/3", 0.8068], ["Br", "3e", 0.5, 0, 0], ["Br", "6i", 0.1638, 0.8362, 0.6593]], "relaxed_in": "r²SCAN+rVV10", "starting_structure": "a measured one from the Crystallography Open Database"}, "ground_state": {"method": "r²SCAN+rVV10", "program": "dft", "energy_above_hull_meV_per_atom": 0, "band_gap_eV": 2.76, "band_gap_with_spin_orbit_eV": 1.91, "magnetic_order": "none"}, "notes_on_the_results": {"notes": ["At their nearest, the two edges' k-points lie 0.18 Å⁻¹ apart."]}, "run_times": {"this_property": ["HSE06 single point with band energies, 2 runs (14 atoms): 18 s (9 k-points, bands at 2 k-points) and 28 s (18 k-points, bands at 4 k-points) on 16 vCPUs (AMD EPYC).", "HSE06+SOC single point with band energies (14 atoms, 9 k-points, bands at 2 k-points): 72 s on 32 vCPUs (AMD EPYC).", "Together these used 51 vCPU-minutes."]}}